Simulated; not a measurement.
{"formula": "KAgS", "space_group": "Pnma", "property": "effective masses", "method": {"name": "r²SCAN+rVV10 without spin–orbit coupling or phonons, as the bare bands' conductivity masses, averaged over each edge's carriers at 300 K", "program": "The DFT code and BoltzTraP2 26.3.1", "known_error": "In our tests against HSE06 with spin–orbit coupling, r²SCAN's mean masses were 8% off for the electrons of 12 semiconductors and 13% off for the holes of nine, which were mostly too light."}, "notes": ["A carrier's mass is the harmonic mean over directions.", "The distance to the next band is the least at one k-point, among the states within 0.1 eV of the edge.", "Values are capped at 50 mₑ. A heavier mass is only rough, and the interpolation's noise can make it far too light.", "Coordinates of k are in the reciprocal axes of the conventional cell.", "The remaining notes are on the crystal's structure and ground state.", "r²SCAN+rVV10 puts Cu's and Ag's filled d levels too high, so such a compound's gap is typically 0.6 to 1.1 eV too narrow, and can close."], "values": {"electron_mass_mₑ": 0.86, "electron_masses_by_direction_mₑ": {"along b": 0.52, "along c": 1.1, "along a": 1.5}, "electron_density_of_states_mass_mₑ": 1.2, "effective_density_of_conduction_states_at_300_K_per_cm3": 3.2e+19, "conduction_bottom_at": "Γ", "distance_to_the_next_conduction_band_eV": 0.14, "hole_mass_mₑ": 1.1, "hole_masses_by_direction_mₑ": {"along b": 0.4, "along c": 7.6, "along a": "over 50"}, "hole_density_of_states_mass_mₑ": 5.1, "effective_density_of_valence_states_at_300_K_per_cm3": 2.9e+20, "valence_top_at": "near k = (0, 0, 0.43)", "distance_to_the_next_valence_band_eV": 0.0}, "structure": {"cell": {"a": 10.48, "b": 5.728, "c": 6.09}, "sites": [["K", "4c", 0.1541, 0.25, 0.468], ["Ag", "4a", 0, 0, 0], ["S", "4c", 0.3991, 0.25, 0.7567]], "relaxed_in": "r²SCAN+rVV10", "starting_structure": "a calculated one, made by putting other elements into a structure from the Materials Project or the Crystallography Open Database and relaxing it with the learned potential PET-OMat"}, "ground_state": {"method": "r²SCAN+rVV10", "program": "dft", "energy_above_hull_meV_per_atom": 18, "magnetic_order": "none"}, "notes_on_the_results": {"notes": ["Holes, whose edge lies at a point near k = (0, 0, 0.43): 0.40 mₑ along b, 7.62 along c and 67 along a, with a harmonic mean of 1.12. Their density-of-states mass, with all bands and valleys, is 5.14 mₑ. At the edge's own wavevector, the next band lies 0.01 eV lower. Among the states within 0.1 eV of the edge, that vertical distance falls to zero.", "The remaining notes are on the crystal's structure and ground state.", "The crystal lies 18 meV per atom above another structure of this formula, one from our own calculations in space group P6_3/mmc."]}, "run_times": {"this_property": ["r²SCAN+rVV10 single point with band energies, 6 runs (12 atoms, 36 k-points): from 4 s (bands at 36 k-points) to 15 s (bands at 254 k-points) on 16 vCPUs, summing to 62 s.", "r²SCAN+rVV10 single point with band energies (12 atoms, 36 k-points, bands at 1 k-point): 6 s on 4 vCPUs (AMD EPYC).", "BoltzTraP2, band interpolation and Boltzmann transport (12 atoms, 8 bands, 629 irreducible k-points): 16 s on 4 vCPUs (AMD EPYC).", "Together these used 18 vCPU-minutes."]}}